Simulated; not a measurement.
{"material": "amorphous B₀.₇Ga₀.₃O₁.₅ on monolayer MoS₂", "family": "amorphous insulators on monolayer channels", "design": {"channel": "MoS2", "host": "B", "guest": "Ga", "share": 0.3, "nitrogen": 0}, "what": "one periodic stack of amorphous B₀.₇Ga₀.₃O₁.₅ and monolayer MoS₂, with two interfaces", "formula": "Ga17Mo12B39H8O88S24", "method": "A stack is periodic, with one perfect trigonal prismatic sheet of 12 formula units between the two faces of a film of the insulator. The film was melted and quenched alone by the learned potential PET-MAD, with every mass set to 25 u, and four hydrogens on each face, which extra anions balance (two H₂O in an oxide). Restraints kept it within 21 Å, the anions apart, and each hydrogen on an anion near its face. That potential, with D3's dispersion, laid the sheet on the film and set the stack's height. Then r²SCAN+rVV10 relaxed its atoms for up to about eight steps at Γ, and r²SCAN at one other k-point lined up the sheet and the film's middle by the potentials at their atoms. The insulator's edges are medians over 6 cells of the glass alone, which PET-MAD quenched and r²SCAN relaxed. They are from PBE0 with 1/ε∞ of exact exchange, in one snapshot of PET-MAD's zero-point and 300 K vibrations. The sheet is cut from the 2H crystal, as r²SCAN+rVV10 relaxes that. Its edges are the free sheet's in HSE06, each moved as spin–orbit coupling moves r²SCAN's. The code is our DFT code, but for the crystal, the spin–orbit shifts and the glass's ε∞, which are VASP's.", "check_against_measurements": {"summary": "This method failed its check, against 20 barriers for holes by photoemission on MoS₂ and WS₂ of one or more layers. A change of insulator was 1.31 eV off (root mean square), where 0.5 was allowed and predicting no change gives 1.28. The values were 1.0 eV off, and the worst, one each of TiO₂ and ZnO, 2.5 eV. Three changes of channel on silica were 0.95 eV off, against 0.57. Six conduction edges by internal photoemission were from 0.4 eV too low to 1.4 eV too high. These figures are from before hydrogen was tethered to the anions in the melt. The channel's gap, which the barrier for electrons subtracts, is unchecked, as are the density, the permittivity and the bonds.", "properties": {}}, "caveats": ["The barriers rest on the dipoles of the film's faces, which the potential and the assumed amount of hydrogen set, and the standard errors leave that out. The potential feels no long-range field, and nothing keeps a film unpolarised. So a stack's barriers are for the film's middle, between faces whose own can differ by 2 eV. An insulator that is grown on a sheet may meet it quite differently, and its screening of the sheet's gap isn't included.", "A stack has a gap if r²SCAN gives it over 0.3 eV at its one k-point. The others are averaged in, and the mean is unsound if they are the majority.", "By our own rule, a cell is partly crystallised if its cations' strongest Bragg peak is over half a perfect crystal's. Glassy ones have 0.15 to 0.4 of it, and some lie between.", "The hybrid's gaps of these glasses can miss those of real films by about 2 eV either way. Silica's is 9.9 eV against a measured 8.9 (Afanas'ev and Stesmans, 2000).", "The quick quench leaves defects in some films, such as molecules of water, or silicon with under four anions."], "this_stack": {"electron_barrier_ev": 1.886, "hole_barrier_ev": 4.029, "r2scan_gap_at_one_k_point_ev": 2.135}, "mean_of_all_stacks": {"electron_barrier_ev": 2.111, "hole_barrier_ev": 3.804, "percent_with_a_gap": 93.75}, "partly_crystallised": false, "strongest_bragg_peak_of_the_cations": 0.13, "closest_pair_across_without_hydrogen": {"atoms": "S–O", "angstrom": 2.96}, "hydrogens_on_no_anion": 0, "oxygens_with_two_or_more_hydrogens": 1, "quench_ps": 14.7, "structure_from_learned_potential": {"lattice_angstrom": [[11.0, 0.0, 0.0], [-5.5, 9.526, 0.0], [0.0, 0.0, 27.977]], "sites_fractional": [["Mo", 0.1719, 0.6667, 0.0495], ["S", 0.8392, 0.3337, 0.9941], ["S", 0.8384, 0.3324, 0.1051], ["Mo", 0.3382, 0.9988, 0.0493], ["S", 0.0054, 0.6663, 0.9941], ["S", 0.0062, 0.6673, 0.1054], ["Mo", 0.1725, 0.1657, 0.0488], ["S", 0.8392, 0.8324, 0.9937], ["S", 0.8387, 0.8335, 0.1049], ["Mo", 0.3396, 0.5001, 0.0487], ["S", 0.0048, 0.1659, 0.9935], ["S", 0.0044, 0.1647, 0.1042], ["Mo", 0.5045, 0.8324, 0.0491], ["S", 0.1711, 0.4998, 0.9938], ["S", 0.1726, 0.4994, 0.1047], ["Mo", 0.5067, 0.3332, 0.0488], ["S", 0.1719, 0.9984, 0.9936], ["S", 0.1725, 0.0005, 0.105], ["Mo", 0.6726, 0.6666, 0.0494], ["S", 0.3398, 0.3334, 0.9931], ["S", 0.341, 0.3342, 0.1036], ["Mo", 0.8378, 0.9982, 0.0489], ["S", 0.5061, 0.6669, 0.9934], ["S", 0.505, 0.6664, 0.1046], ["Mo", 0.6716, 0.1658, 0.0492], ["S", 0.3378, 0.8323, 0.9937], ["S", 0.3388, 0.8333, 0.105], ["Mo", 0.8396, 0.5003, 0.05], ["S", 0.5049, 0.1652, 0.9935], ["S", 0.505, 0.1664, 0.1047], ["Mo", 0.0053, 0.8327, 0.0495], ["S", 0.6747, 0.5007, 0.9944], ["S", 0.6717, 0.4998, 0.105], ["Mo", 0.0049, 0.3324, 0.0494], ["S", 0.6713, 0.999, 0.9935], ["S", 0.6716, 0.9989, 0.1047], ["O", 0.7698, 0.9337, 0.303], ["O", 0.342, 0.1355, 0.3265], ["B", 0.8006, 0.1685, 0.4413], ["O", 0.1971, 0.3467, 0.6102], ["B", 0.6476, 0.2364, 0.7457], ["O", 0.159, 0.9642, 0.7931], ["O", 0.1959, 0.5562, 0.7256], ["O", 0.8639, 0.8535, 0.2404], ["O", 0.0626, 0.1154, 0.3776], ["O", 0.923, 0.7355, 0.297], ["O", 0.1722, 0.2583, 0.7205], ["B", 0.9004, 0.3743, 0.6167], ["O", 0.2408, 0.4369, 0.8127], ["O", 0.3995, 0.3561, 0.3609], ["O", 0.041, 0.6769, 0.4497], ["B", 0.2833, 0.0114, 0.8204], ["B", 0.7397, 0.6219, 0.4784], ["O", 0.1134, 0.9014, 0.6843], ["B", 0.5931, 0.8587, 0.5564], ["O", 0.8458, 0.6116, 0.501], ["B", 0.3195, 0.5273, 0.8506], ["O", 0.0529, 0.562, 0.7887], ["O", 0.1066, 0.1056, 0.5413], ["O", 0.1171, 0.3057, 0.5053], ["B", 0.0382, 0.1737, 0.7371], ["O", 0.3423, 0.6263, 0.6543], ["O", 0.6069, 0.4926, 0.8868], ["B", 0.7799, 0.4913, 0.5909], ["O", 0.9352, 0.1996, 0.4203], ["B", 0.1111, 0.628, 0.4237], ["B", 0.5789, 0.0559, 0.6832], ["O", 0.1172, 0.718, 0.7228], ["O", 0.6371, 0.986, 0.6606], ["O", 0.5364, 0.2607, 0.7444], ["O", 0.7638, 0.2534, 0.407], ["B", 0.3462, 0.7428, 0.43], ["Ga", 0.403, 0.578, 0.6012], ["B", 0.6395, 0.1912, 0.3805], ["O", 0.2276, 0.9204, 0.8597], ["B", 0.8709, 0.7349, 0.2532], ["O", 0.5403, 0.1403, 0.5077], ["O", 0.9246, 0.3033, 0.8529], ["O", 0.4576, 0.5703, 0.857], ["O", 0.2348, 0.5598, 0.8761], ["O", 0.8331, 0.2408, 0.4881], ["Ga", 0.2831, 0.2522, 0.5859], ["O", 0.0835, 0.8812, 0.5612], ["Ga", 0.2875, 0.972, 0.6518], ["Ga", 0.8216, 0.8496, 0.711], ["B", 0.4169, 0.1262, 0.5211], ["O", 0.5977, 0.7539, 0.585], ["O", 0.6236, 0.2734, 0.3484], ["B", 0.3095, 0.5836, 0.6988], ["B", 0.3758, 0.6906, 0.5151], ["O", 0.7057, 0.3051, 0.8882], ["Ga", 0.7084, 0.2174, 0.5365], ["O", 0.6564, 0.5976, 0.8109], ["Ga", 0.303, 0.3815, 0.7611], ["O", 0.0538, 0.4806, 0.4208], ["B", 0.5742, 0.9717, 0.4173], ["O", 0.0423, 0.0889, 0.4615], ["B", 0.5716, 0.5517, 0.8498], ["B", 0.3052, 0.0374, 0.2912], ["O", 0.4396, 0.0116, 0.6856], ["B", 0.7099, 0.4184, 0.3438], ["O", 0.8292, 0.6273, 0.2215], ["O", 0.2947, 0.0005, 0.5178], ["O", 0.4818, 0.8319, 0.4193], ["Ga", 0.049, 0.2043, 0.3256], ["O", 0.0166, 0.3838, 0.6365], ["B", 0.0844, 0.1706, 0.5012], ["O", 0.8805, 0.4866, 0.6179], ["O", 0.608, 0.5529, 0.4968], ["O", 0.6814, 0.9962, 0.807], ["O", 0.6944, 0.3804, 0.5606], ["O", 0.5479, 0.7731, 0.7688], ["O", 0.5448, 0.0542, 0.3873], ["B", 0.2257, 0.926, 0.5578], ["O", 0.4477, 0.4369, 0.5935], ["B", 0.4477, 0.2304, 0.7819], ["O", 0.6756, 0.1767, 0.7071], ["O", 0.9888, 0.0849, 0.2704], ["O", 0.8043, 0.2461, 0.5956], ["B", 0.8709, 0.9523, 0.2715], ["O", 0.9934, 0.5179, 0.5149], ["B", 0.3276, 0.2516, 0.3289], ["B", 0.3758, 0.859, 0.2732], ["Ga", 0.0533, 0.0336, 0.6563], ["O", 0.6958, 0.0267, 0.4423], ["O", 0.9755, 0.1482, 0.6263], ["Ga", 0.0873, 0.4623, 0.8326], ["O", 0.9707, 0.7758, 0.8428], ["B", 0.0109, 0.13, 0.419], ["O", 0.6429, 0.7029, 0.7035], ["B", 0.0651, 0.2943, 0.624], ["O", 0.414, 0.1129, 0.8108], ["O", 0.3917, 0.3098, 0.7935], ["Ga", 0.7801, 0.0708, 0.6189], ["B", 0.6798, 0.8112, 0.3279], ["Ga", 0.9297, 0.3816, 0.3697], ["O", 0.1909, 0.2441, 0.1906], ["O", 0.8512, 0.4837, 0.3468], ["Ga", 0.776, 0.769, 0.5924], ["O", 0.7417, 0.5904, 0.5947], ["B", 0.528, 0.4737, 0.3642], ["O", 0.5551, 0.7119, 0.311], ["O", 0.2383, 0.0307, 0.2502], ["O", 0.4065, 0.2414, 0.5383], ["O", 0.3476, 0.9389, 0.2993], ["O", 0.8811, 0.8947, 0.5458], ["O", 0.3069, 0.6663, 0.4718], ["B", 0.6735, 0.8827, 0.7868], ["B", 0.1193, 0.61, 0.7466], ["O", 0.7948, 0.8729, 0.7797], ["O", 0.9199, 0.7572, 0.736], ["O", 0.2336, 0.2636, 0.2987], ["O", 0.4069, 0.5562, 0.7267], ["O", 0.6889, 0.9983, 0.5619], ["O", 0.4935, 0.8202, 0.5222], ["Ga", 0.8348, 0.7313, 0.7994], ["O", 0.7295, 0.2724, 0.7847], ["Ga", 0.0243, 0.3911, 0.4833], ["O", 0.5492, 0.5719, 0.3974], ["Ga", 0.8204, 0.1789, 0.8004], ["O", 0.6429, 0.4938, 0.3374], ["B", 0.6795, 0.6912, 0.4025], ["B", 0.542, 0.6818, 0.7341], ["O", 0.234, 0.1119, 0.6317], ["B", 0.1027, 0.8734, 0.8334], ["O", 0.2933, 0.9033, 0.5937], ["B", 0.9608, 0.6023, 0.4888], ["O", 0.9686, 0.0445, 0.7133], ["O", 0.4085, 0.7844, 0.2504], ["O", 0.9809, 0.2151, 0.7709], ["O", 0.9965, 0.3304, 0.3214], ["O", 0.2348, 0.715, 0.4006], ["O", 0.7281, 0.8016, 0.3719], ["B", 0.0507, 0.7917, 0.7167], ["O", 0.7684, 0.702, 0.4383], ["Ga", 0.5612, 0.4338, 0.5458], ["O", 0.319, 0.5891, 0.5477], ["O", 0.8676, 0.8776, 0.6451], ["Ga", 0.1683, 0.146, 0.2431], ["B", 0.021, 0.9556, 0.547], ["H", 0.1637, 0.3135, 0.1964], ["H", 0.9113, 0.6477, 0.3094], ["H", 0.7912, 0.6421, 0.1926], ["H", 0.5175, 0.7356, 0.2831], ["H", 0.8541, 0.3218, 0.8694], ["H", 0.6918, 0.3861, 0.8882], ["H", 0.544, 0.4693, 0.9135], ["H", 0.64, 0.2453, 0.864]]}, "structure_after_r2scan": {"lattice_angstrom": [[11.0, 0.0, 0.0], [-5.5, 9.526, 0.0], [0.0, 0.0, 27.977]], "sites_fractional": [["Mo", 0.1932, 0.6956, 0.0392], ["S", 0.8608, 0.3633, 0.9833], ["S", 0.8594, 0.3613, 0.0948], ["Mo", 0.3592, 0.0284, 0.0388], ["S", 0.0269, 0.6952, 0.9832], ["S", 0.0269, 0.6965, 0.095], ["Mo", 0.1927, 0.1951, 0.0383], ["S", 0.8596, 0.8614, 0.9825], ["S", 0.8596, 0.8628, 0.0943], ["Mo", 0.3599, 0.5291, 0.0384], ["S", 0.0262, 0.1959, 0.9823], ["S", 0.0249, 0.1939, 0.0936], ["Mo", 0.5261, 0.8621, 0.0384], ["S", 0.192, 0.5289, 0.9835], ["S", 0.1934, 0.5281, 0.0948], ["Mo", 0.5269, 0.3623, 0.0386], ["S", 0.1928, 0.0281, 0.9827], ["S", 0.1927, 0.0294, 0.0945], ["Mo", 0.6931, 0.6957, 0.0387], ["S", 0.3601, 0.3624, 0.9825], ["S", 0.3599, 0.3621, 0.0938], ["Mo", 0.859, 0.0284, 0.0379], ["S", 0.5265, 0.6956, 0.9826], ["S", 0.5262, 0.6956, 0.0943], ["Mo", 0.6929, 0.1955, 0.0385], ["S", 0.3587, 0.8615, 0.9829], ["S", 0.3604, 0.8625, 0.0947], ["Mo", 0.8606, 0.5293, 0.0393], ["S", 0.5253, 0.1945, 0.983], ["S", 0.5264, 0.1955, 0.0945], ["Mo", 0.0264, 0.8622, 0.0387], ["S", 0.6953, 0.5297, 0.9835], ["S", 0.693, 0.5292, 0.0948], ["Mo", 0.0262, 0.3618, 0.0388], ["S", 0.6923, 0.029, 0.9823], ["S", 0.6931, 0.0287, 0.0941], ["O", 0.7679, 0.9271, 0.3081], ["O", 0.3737, 0.203, 0.3124], ["B", 0.7889, 0.1515, 0.4463], ["O", 0.1819, 0.3286, 0.6109], ["B", 0.6804, 0.2388, 0.7445], ["O", 0.1837, 0.0182, 0.7957], ["O", 0.1852, 0.5418, 0.7277], ["O", 0.8411, 0.8371, 0.2413], ["O", 0.0494, 0.1096, 0.3756], ["O", 0.8817, 0.7155, 0.3014], ["O", 0.1768, 0.2434, 0.723], ["B", 0.8886, 0.3559, 0.6222], ["O", 0.2471, 0.422, 0.8174], ["O", 0.3725, 0.3951, 0.352], ["O", 0.0227, 0.656, 0.4522], ["B", 0.3131, 0.0501, 0.8173], ["B", 0.727, 0.6101, 0.4835], ["O", 0.1126, 0.89, 0.6873], ["B", 0.585, 0.8423, 0.5588], ["O", 0.8305, 0.5921, 0.5049], ["B", 0.3356, 0.5232, 0.8521], ["O", 0.0636, 0.559, 0.7958], ["O", 0.0974, 0.0893, 0.5407], ["O", 0.1127, 0.292, 0.505], ["B", 0.0461, 0.1553, 0.7421], ["O", 0.3312, 0.6124, 0.6564], ["O", 0.561, 0.4205, 0.8814], ["B", 0.7689, 0.4743, 0.5966], ["O", 0.9184, 0.1827, 0.4221], ["B", 0.0937, 0.6087, 0.4259], ["B", 0.5751, 0.0472, 0.6841], ["O", 0.128, 0.7192, 0.7307], ["O", 0.6144, 0.9654, 0.6589], ["O", 0.5887, 0.2894, 0.7418], ["O", 0.7474, 0.24, 0.4159], ["B", 0.3289, 0.7296, 0.434], ["Ga", 0.3959, 0.5662, 0.6038], ["B", 0.6104, 0.1906, 0.4001], ["O", 0.2641, 0.955, 0.8553], ["B", 0.8393, 0.7154, 0.2559], ["O", 0.5357, 0.1288, 0.5116], ["O", 0.9364, 0.2969, 0.8578], ["O", 0.4749, 0.5692, 0.8549], ["O", 0.2561, 0.5626, 0.8774], ["O", 0.829, 0.2218, 0.4937], ["Ga", 0.2715, 0.2382, 0.587], ["O", 0.0779, 0.8677, 0.563], ["Ga", 0.2852, 0.9662, 0.6541], ["Ga", 0.8213, 0.8336, 0.7155], ["B", 0.4114, 0.1147, 0.524], ["O", 0.59, 0.738, 0.5878], ["O", 0.5841, 0.2826, 0.3775], ["B", 0.3018, 0.5747, 0.7015], ["B", 0.363, 0.6755, 0.5185], ["O", 0.6977, 0.2668, 0.8854], ["Ga", 0.7035, 0.207, 0.5403], ["O", 0.6919, 0.5947, 0.825], ["Ga", 0.3032, 0.3746, 0.7626], ["O", 0.0378, 0.4621, 0.4222], ["B", 0.5537, 0.9631, 0.4272], ["O", 0.0344, 0.0764, 0.46], ["B", 0.5758, 0.5285, 0.8524], ["B", 0.3293, 0.0869, 0.2839], ["O", 0.4415, 0.0232, 0.6883], ["B", 0.6794, 0.4125, 0.3575], ["O", 0.7995, 0.6057, 0.2254], ["O", 0.2892, 0.9889, 0.52], ["O", 0.464, 0.8229, 0.4243], ["Ga", 0.0199, 0.1891, 0.3235], ["O", 0.0045, 0.3641, 0.6418], ["B", 0.0769, 0.1558, 0.5003], ["O", 0.8682, 0.4682, 0.6239], ["O", 0.5964, 0.5431, 0.503], ["O", 0.6888, 0.9906, 0.8125], ["O", 0.6847, 0.365, 0.5654], ["O", 0.5497, 0.7703, 0.7722], ["O", 0.5141, 0.0534, 0.4067], ["B", 0.2208, 0.9151, 0.5602], ["O", 0.4358, 0.422, 0.5974], ["B", 0.49, 0.2615, 0.7757], ["O", 0.6868, 0.1596, 0.7073], ["O", 0.9688, 0.0742, 0.2669], ["O", 0.7944, 0.2293, 0.5998], ["B", 0.8551, 0.9398, 0.2718], ["O", 0.9784, 0.4981, 0.5175], ["B", 0.319, 0.2891, 0.3196], ["B", 0.4132, 0.9131, 0.2735], ["Ga", 0.0457, 0.0177, 0.6585], ["O", 0.6818, 0.0106, 0.4471], ["O", 0.9632, 0.1289, 0.6293], ["Ga", 0.0995, 0.4576, 0.8386], ["O", 0.0057, 0.8168, 0.845], ["B", 0.9988, 0.1184, 0.4182], ["O", 0.6399, 0.6932, 0.7073], ["B", 0.052, 0.2752, 0.6271], ["O", 0.445, 0.141, 0.8043], ["O", 0.4383, 0.3465, 0.784], ["Ga", 0.7682, 0.0519, 0.6215], ["B", 0.676, 0.8083, 0.334], ["Ga", 0.9008, 0.3611, 0.3737], ["O", 0.1806, 0.2356, 0.1841], ["O", 0.8194, 0.4636, 0.3544], ["Ga", 0.769, 0.7535, 0.596], ["O", 0.7303, 0.5733, 0.6], ["B", 0.5081, 0.4852, 0.3647], ["O", 0.548, 0.7125, 0.3177], ["O", 0.2313, 0.0428, 0.2497], ["O", 0.3996, 0.229, 0.5412], ["O", 0.3996, 0.0125, 0.293], ["O", 0.8732, 0.8779, 0.5491], ["O", 0.2901, 0.653, 0.4761], ["B", 0.6761, 0.876, 0.7913], ["B", 0.1223, 0.6041, 0.7527], ["O", 0.7949, 0.8623, 0.7834], ["O", 0.9258, 0.7506, 0.7416], ["O", 0.2028, 0.2685, 0.2938], ["O", 0.402, 0.5565, 0.7303], ["O", 0.6823, 0.9811, 0.5638], ["O", 0.4829, 0.8038, 0.5254], ["Ga", 0.8543, 0.7397, 0.8072], ["O", 0.7668, 0.272, 0.7819], ["Ga", 0.0171, 0.3769, 0.4855], ["O", 0.5372, 0.5721, 0.4029], ["Ga", 0.838, 0.1686, 0.8059], ["O", 0.6211, 0.4889, 0.3414], ["B", 0.6692, 0.6878, 0.4088], ["B", 0.5394, 0.6777, 0.7373], ["O", 0.2244, 0.0983, 0.6327], ["B", 0.1341, 0.9178, 0.8337], ["O", 0.2904, 0.8961, 0.5965], ["B", 0.9448, 0.5825, 0.4917], ["O", 0.9688, 0.0304, 0.7164], ["O", 0.4369, 0.8233, 0.2576], ["O", 0.9978, 0.1917, 0.78], ["O", 0.9468, 0.2988, 0.323], ["O", 0.2186, 0.6981, 0.404], ["O", 0.723, 0.7991, 0.3783], ["B", 0.0552, 0.785, 0.7214], ["O", 0.7564, 0.6951, 0.4448], ["Ga", 0.553, 0.421, 0.5508], ["O", 0.3074, 0.5728, 0.5509], ["O", 0.863, 0.8592, 0.649], ["Ga", 0.149, 0.1467, 0.239], ["B", 0.0133, 0.9402, 0.5484], ["H", 0.1446, 0.2994, 0.1837], ["H", 0.8724, 0.6284, 0.3133], ["H", 0.7654, 0.6183, 0.1952], ["H", 0.5137, 0.7423, 0.2903], ["H", 0.8592, 0.3089, 0.8724], ["H", 0.6696, 0.3384, 0.8847], ["H", 0.4826, 0.3864, 0.9032], ["H", 0.628, 0.1939, 0.8651]]}, "definitions": "The barrier for holes is the channel's valence edge less the insulator's, and that for electrons is the insulator's conduction edge less the channel's. By our own rule, the glass's valence edge passes over one filled level for every 20 anions, which in oxides usually puts it 0.2 to 0.7 eV under the highest, and with nitrogen can put it further. Its conduction edge passes over up to as many empty levels that are spread over fewer than ten atoms.", "run_times": ["r²SCAN and HSE06 on the channel in our DFT code, 2 runs (3 to 12 atoms): 8 to 30 s each on 16 vCPUs (AMD EPYC, Intel Xeon).", "melt, quench and vibrations of the glass with PET-MAD, 6 runs (125 atoms): 2,180 to 3,093 s each on 4 vCPUs (AMD EPYC).", "r²SCAN relaxation of the glass in our DFT code, 6 runs (125 atoms): 155 to 1,099 s each on 16 vCPUs (AMD EPYC, Intel Xeon).", "levels of the glass in our DFT code, once with HSE06 and twice with dielectric-dependent PBE0, 6 runs (125 atoms): 284 to 524 s each on 16 vCPUs (AMD EPYC).", "melt and quench of the film with PET-MAD, 16 runs (152 atoms): 1,976 to 7,142 s each on 4 vCPUs (AMD EPYC).", "relaxation of the sheet on the film with PET-MAD and D3, 16 runs (188 atoms): 478 to 788 s each on 4 vCPUs (AMD EPYC, Intel Xeon).", "r²SCAN+rVV10 relaxation of the stack in our DFT code, 16 runs (188 atoms): 61 to 130 s each on 16 vCPUs (AMD EPYC)."]}